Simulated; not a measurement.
{"film": "amorphous Ga–Zn oxide (Ga:Zn = 2:1)", "defect": "one H in an oxygen vacancy", "series": "Single H atoms in oxygen vacancies in amorphous Ga–Zn oxide (Ga:Zn = 2:1), from site to site", "method": "Plane-wave PAW DFT in our DFT code, at the one k-point (¼, ¼, ¼) and at the film's own fixed lattice. r²SCAN found the structures, with the middle of a smooth cutoff at 330 eV in the searches and then at 540 eV. HSE06, DD-PBE0 and HISS are single points at those structures, at 510 eV. DD-PBE0 has 1/ε∞ = 0.313 of exact exchange, by the film's calculated ε∞, and HISS is a double range-separated hybrid. An even number of electrons was relaxed without spin, and then tested for a lower magnetic state in r²SCAN, but in the hybrids only at saddles with a narrow gap. \"HSE06, relaxed\" is no single point, but has each structure converged again in HSE06. At each charge DFT relaxed starting structures about the site, and for a full shell that stayed there a learned potential proposed more. The lowest form at the site was taken, which needn't be the lowest in the cell. Where hops were searched, it then settled, step by step, into any lower minimum that it reaches with its electrons kept, either over less than 0.2 eV or, if that minimum is no hop away, by a way no higher than its lowest hop. Values are for the settled form unless they say otherwise. Only forms with the H on metal were searched, and a hydroxyl beside trapped electrons may lie lower. Further electrons count as the defect's if a metal within 4.2 Å of the H has a good share of them, so their trap may be a new bond beside it. Some starts at −1 moved metals or an O by 1 to 3 Å to make room for one, and how fast such a form arises is unknown. The learned potential followed up only the first round of those starts, and only where that gave a new or lower form. A formation energy has the Fermi level at the conduction edge, counts O from ½O₂ and H from ½H₂ at rest, and has Kumagai and Oba's correction for a charge's images. A level (q/q′) is the Fermi level at which those charges tie. Levels are counted from the same method's conduction edge in the perfect cell, with its atoms at rest, so a negative one is in the gap and a positive one in the band. That edge is at Γ, from a 2×2×2 mesh. Electrons that spread over more than a quarter of the atoms are the band's, and give no value. Atoms' shares and charges, lengths and harmonic wavenumbers are r²SCAN's. A free energy adds the ideal gas and three modes for each atom that comes or goes, and no other change in the film's vibrations or edges. To see whether the glass itself had relaxed, each full shell's form was undone, with any missing O put back in the best of up to 25 holes. A form one hop away wasn't, and may include such a gain. It's the end of one of the lowest few hops, and others may end lower. In, Ga and Zn count as bonded to O within 2.65, 2.35 and 2.5 Å, and to H within 2.45, 2.2 and 2.25. A bond to O is broken or made if it passes that by 0.15 Å on both sides. Coordinates are in Å from the O, the vacant site, the H or the middle of two H.", "film's_making": "The film is modelled by 8 cubic, periodic and stoichiometric cells of 168 atoms, with no surface and no hydrogen of their own. A learned potential cooled each from a melt, at 10 K/ps from 1,900 to 700 K, at no pressure. r²SCAN relaxed the cells to zero pressure, though a cube keeps a shear stress of about 1 GPa, and aged them: it put a vacancy (neutral, and +2) or a proton at each O, or a hydride beside each metal atom, relaxed, undid that and relaxed again, and kept any form that was over 0.04 eV lower with no O–O or metal–metal bond. A wider search can still find lower ones. A sputtered or ALD film isn't made so, and its structure may differ.", "known_errors": "At 34 sites r²SCAN's search was repeated with twice the effort and another seed. Of their 60 forms, 49 kept their energy within 0.05 eV. Seven came out lower, by up to 0.4 eV (about 30% of r²SCAN's gap), and four higher, by up to 0.75. Forms in five compositions were relaxed again in cells eight times as large, in r²SCAN at the lower cutoff and with no new search. Some bare vacancies then gave their electrons to the band, and fell by 0.4 to 1.5 eV (30% of r²SCAN's gap or more), so the small cell can hold forms that a film wouldn't. They were all three neutral ones whose filled level lay within 0.3 eV of the conduction edge, three of 13 from there to 0.7, and seven of nine at +1 within 0.6, but none of 13 deeper forms. With electrons kept at the defect, 39 levels moved by 0.05 eV (root mean square; 4% of that gap), and 81 formation energies by 0.06, but 20 others, in which more than five atoms move over 0.5 Å, by 0.18 (15%). At the same structures, 16 r²SCAN levels differed in VASP by 0.04 eV, and 40 formation energies by 0.07 (root mean squares; 3 and 5% of the gap). From each method's conduction edge, 29 levels lay on average 0.57 eV higher in r²SCAN than in the RPA with G₀W₀'s edge, and 0.40 higher in HSE06 (19 and 14% of G₀W₀'s gap). DD-PBE0's and HISS's differed from the RPA's by 2 and 5% of it (root mean squares), though their gaps are 17% wider. Those tests were made before starts that rearrange the film were added at −1. With about twice the starts, that form's energy then stayed within 0.05 eV at 11 of 16 sites, fell at two, by up to 0.7 eV (about half of r²SCAN's gap), and rose at three, by up to 0.5. In cells eight times as large, 20 forms with two electrons trapped beside one H were relaxed again too. Five of the nine whose filled level lay over r²SCAN's conduction edge or within 0.3 eV of it gave them to the band, but none of 11 deeper ones. With their electrons kept, their levels moved by 0.05 eV (root mean square; 3% of r²SCAN's gap). ", "lab_check": "We found no measured thermodynamic level or formation energy of this defect in an amorphous film, so those and their trends with composition are unchecked. In crystalline ZnO, r²SCAN makes H on an O site a shallow donor, as is observed. Five of hydrogen's harmonic wavenumbers in crystalline ZnO and In₂O₃ were 5.3% from measured ones in r²SCAN (root mean square, with the stretches' anharmonicity taken out), which just misses our bar of 5%. This defect's two were 8% low and 5% high. HSE06's gap of amorphous InGaZnO₄ is 21% under measured ones, and DD-PBE0's and HISS's are 8 to 9% over.", "cell": {"atoms": "Ga48 Zn24 O96", "side_Å": 12.79, "film's_density_g/cm³": 5.08}, "site": "cell 5, site 152 (Ga2Zn), an O that was chosen at random, apart from its cell's others", "that_O_in_the_perfect_film": {"its_metals_(and_how_many_O_each_has)": "Ga at 1.81 Å (4 O), Ga at 1.81 Å (4 O), Zn at 1.94 Å (4 O)", "Bader_charge_e": -1.32, "electron's_potential_energy_over_the_mean_at_O_eV": -0.08, "atoms_within_3.5_Å_xyz": "O 0.00 0.00 0.00; Ga 0.71 -0.51 1.59; Ga 0.84 0.69 -1.46; Zn -1.77 0.64 0.47; O 2.60 0.60 -1.03; O -0.63 -1.63 2.26; O 0.57 2.49 -1.54; O -1.43 1.51 2.18; O 0.15 -0.02 -3.02; O -2.91 -1.02 0.18; O 1.08 0.70 2.93; O 1.98 -1.78 1.77; O -2.38 2.03 -0.78; Zn 0.44 2.44 2.31"}, "cell's_gap_eV": {"r²SCAN": 2.04, "HSE06": 3.27, "DD-PBE0": 4.62, "HISS": 4.23, "HSE06, relaxed": 3.29}, "calculated_static_permittivity_in_the_correction": 10.4, "charges": [{"charge": "+1", "starting_structures": "28", "hydrogen_is": "H on metal", "hydrogen": [{"nearest_O_Å": 2.311, "its_metals": "Zn at 1.64 Å (3 O), Ga at 1.69 Å (4 O)", "Bader_charge_e": -0.45}], "from_the_chosen_site_Å": 0.31, "film's_change": {"furthest_move": "O by 1.07 Å", "move_over_0.5_Å": "5 O", "bonds_broken": "3 Ga–O and 1 Zn–O", "bonds_made": "2 Ga–O and 1 Zn–O"}, "atoms_within_3.5_Å_xyz": "H 0.00 0.00 0.00; Zn -1.38 0.81 0.37; Ga 1.14 -0.40 1.18; O 2.26 0.17 -0.47; Ga 1.24 0.97 -1.79; O -0.26 -1.50 2.00; O 0.53 2.40 -0.99; O -2.58 -0.88 0.06; O -1.18 1.68 2.11; O 1.41 0.77 2.64; O 0.32 0.01 -3.08; O -2.23 2.12 -0.81; O 2.31 -1.72 1.67; Zn 0.72 2.53 2.23; Zn -2.14 -1.62 2.22", "H's_wavenumbers_cm⁻¹": [1680, 1103, 716], "formation_energy_eV": {"r²SCAN": 3.88, "HSE06": 4.05, "DD-PBE0": 4.69, "HISS": 4.7, "HSE06, relaxed": 4.07}, "of_which_the_images'_correction_in_r²SCAN_eV": 0.04, "to_add_for_a_free_energy_eV": {"for its O, against 0.2 bar of O₂": {"100 °C": -0.4}, "for its H, against 0.05 bar of H₂": {"100 °C": 0.33}, "note": "Those two gases can't be in equilibrium together. In H₂, water sets a far lower potential for O, which wasn't calculated."}}, {"charge": "0", "starting_structures": "11, of which 3 gave electrons to the conduction band", "hydrogen_is": "H on metal", "hydrogen": [{"nearest_O_Å": 2.769, "its_metals": "Ga at 1.63 Å (3 O), Zn at 1.87 Å (3 O)", "Bader_charge_e": -0.45}], "trapped_electrons": {"of_the_highest_filled_level": "Ga with 4 O has 32% (and gains 0.52 e)"}, "from_the_chosen_site_Å": 0.57, "film's_change": {"furthest_move": "O by 1.05 Å", "move_over_0.5_Å": "4 O, 2 Zn and 2 Ga", "bonds_broken": "1 Ga–O and 3 Zn–O", "bonds_made": "3 Ga–O and 2 Zn–O"}, "trapped_electrons'_Kohn–Sham_level_eV": {"r²SCAN": -0.15, "HSE06": -0.65, "DD-PBE0": -1.77, "HISS": -1.16}, "formation_energy_eV": {"r²SCAN": 4.79, "HSE06": 4.91, "DD-PBE0": 5.18, "HISS": 5.71}}, {"charge": "−1", "starting_structures": "54, of which 11 gave electrons to the conduction band, 3 went to another place or bonding and 4 trapped their charge elsewhere in the film", "hydrogen_is": "H on metal", "hydrogen": [{"nearest_O_Å": 2.365, "its_metals": "Ga at 1.54 Å (3 O), Zn at 1.98 Å (4 O)", "Bader_charge_e": -0.38}], "trapped_electrons": {"of_the_highest_filled_level": "Ga with 3 O has 20% (and gains 0.72 e), Ga with 3 O has 15% (and gains 0.56 e)", "closest_of_those_metals": "Ga–Ga at 2.47 Å, against 3.27 in the perfect film"}, "from_the_chosen_site_Å": 0.8, "film's_change": {"furthest_move": "O by 1.79 Å", "move_over_0.5_Å": "1 O and 1 Ga", "bonds_broken": "1 Ga–O", "bonds_made": "1 Zn–O"}, "atoms_within_3.5_Å_xyz": "H 0.00 0.00 0.00; Ga 0.28 -0.91 1.22; Zn -1.96 0.01 -0.29; O -1.15 -0.76 -1.92; O 1.96 0.04 -1.61; Ga 0.33 0.12 -2.56; Zn -0.08 1.89 1.83; O -1.90 0.90 1.63; O 0.54 0.23 2.67; O 1.57 2.19 0.66; O 0.08 1.94 -2.07; O -1.09 -2.09 1.71; O 1.52 -2.23 1.37; O -2.84 1.54 -1.19", "H's_wavenumbers_cm⁻¹": [1995, 772, 695], "trapped_electrons'_Kohn–Sham_level_eV": {"r²SCAN": -1.11, "HSE06": -1.92, "DD-PBE0": -3.12, "HISS": -2.6, "HSE06, relaxed": -1.91}, "formation_energy_eV": {"r²SCAN": 4.84, "HSE06": 4.52, "DD-PBE0": 4.13, "HISS": 4.66, "HSE06, relaxed": 4.5}, "of_which_the_images'_correction_in_r²SCAN_eV": 0.13, "to_add_for_a_free_energy_eV": {"for its O, against 0.2 bar of O₂": {"100 °C": -0.4}, "for its H, against 0.05 bar of H₂": {"100 °C": 0.33}, "note": "Those two gases can't be in equilibrium together. In H₂, water sets a far lower potential for O, which wasn't calculated."}}], "level_(+1/−1)_from_the_conduction_edge_eV": {"r²SCAN": 0.48, "HSE06": 0.23, "DD-PBE0": -0.28, "HISS": -0.02, "HSE06, relaxed": 0.21}, "stable_charge_at_the_conduction_edge,_before_any_hop": {"r²SCAN": "+1", "HSE06": "+1", "DD-PBE0": "−1", "HISS": "−1", "HSE06, relaxed": "+1"}, "those_methods_agree_on_it": false, "formation_energy_of_this_site's_vacancy_with_no_H,_before_any_settling_elsewhere,_by_charge_eV": {"+2": {"r²SCAN": 3.77, "HSE06": 4.15, "DD-PBE0": 5.34, "HISS": 5.14, "HSE06, relaxed": 4.18}, "0": {"r²SCAN": 3.72, "HSE06": 3.63, "DD-PBE0": 3.8, "HISS": 4.14, "HSE06, relaxed": 3.62}}, "energy_of_filling_it_from_H₂,_for_each_H,_with_electrons_at_the_conduction_edge_eV": {"from charge 0 to +1": {"r²SCAN": 0.16, "HSE06": 0.43, "DD-PBE0": 0.89, "HISS": 0.56, "HSE06, relaxed": 0.45}, "from charge +2 to +1": {"r²SCAN": 0.11, "HSE06": -0.09, "DD-PBE0": -0.65, "HISS": -0.44, "HSE06, relaxed": -0.11}}, "notes": ["At charge 0, in r²SCAN, the highest filled level lies over the conduction edge or within 0.6 eV of it, so in a larger cell the band may take its electrons.", "At charge 0, relaxing in HSE06 led to another structure, with a move of 0.7 Å, so that has no value.", "At charge −1, a start whose charge was trapped further off, and so doesn't count as this defect's, lay 0.2 eV lower in the search.", "At charge −1, a start in which the vacancy or its H went to another place or bonding lay 0.2 eV lower in the search."], "note_on_the_runs": "A run of rough relaxations has up to four, with the time of all and the steps of the longest.", "run_times": ["rough r²SCAN relaxations of a search, in our DFT code, 43 runs (168 atoms): 62 to 1,577 s each on 4 vCPUs (AMD EPYC, Intel Xeon).", "relaxations with a learned potential, and not DFT, 2 runs (168 atoms): 7 s each on one shared H100.", "r²SCAN relaxation and single point, in our DFT code, 4 runs (168 atoms): 157 to 351 s each on 8 vCPUs (AMD EPYC, Intel Xeon).", "single points in HSE06, DD-PBE0, HISS, with the search for lower states, in our DFT code, 4 runs (168 atoms): 39 to 97 s each on one H100.", "HSE06 relaxation and single point, in our DFT code, 4 runs (168 atoms): 21 to 67 s each on one H100.", "r²SCAN force constants by finite differences, in our DFT code, 3 runs (168 atoms): 211 to 368 s each on 8 vCPUs (AMD EPYC, Intel Xeon).", "the molecule O₂ in each method, in our DFT code (2 atoms): 43 s on one H200.", "the molecule H₂ in each method, in our DFT code (2 atoms): 56 s on one H200.", "single points in r²SCAN, HSE06, DD-PBE0, HISS, with the search for lower states, in our DFT code (168 atoms): 124 s on one H100.", "single points in HSE06, with the search for lower states, in our DFT code (168 atoms): 37 s on one H100."]}